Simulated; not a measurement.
{"formula": "NiCoPuO6", "space_group": "P-31c", "property": "electric field gradients and quadrupole couplings", "method": {"name": "r²SCAN+U (U = 2.4 eV on Ni, 2.3 eV on Co and 1 eV on Pu)", "program": "our DFT code", "known_error": "In our tests on 74 crystals, none a known magnet or with a U, 83 quadrupole couplings lay typically 10% from the measured ones, but small ones can be far off, and in four salts with nearly degenerate d orbitals Fe's Mössbauer splittings were mostly 1.6 to 3 times too large."}, "notes": ["The gradients are for atoms at rest. Vzz is the tensor's principal value of largest size. A coupling is the size of eQVzz/h, for the isotope's tabulated quadrupole moment Q (Stone, IAEA, INDC(NDS)-0833, 2021).", "Spin–orbit coupling is left out, which can move the gradients at and beside Pu. In our tests it moved some heavy elements' by next to nothing, and Bi's in Bi₂Se₃ by over half.", "The gradient at Ni is less sure than the known error says. In our repeats of gradients over 0.3 × 10²¹ V/m² that passed our other checks, our DFT code's and VASP's sizes differed by over a quarter at 17 of 48 sites of Ni and 12 of 44 of Ir, against 4% of all others.", "The gradients are those of the magnetic state, whose order, uneven filling of the orbitals or slight distortion can give a site a gradient or an asymmetry that the structure's symmetry forbids. Where it makes a site's atoms differ, the largest is given. An NQR line leaves out the hyperfine field of that order, which would split it.", "The remaining notes are on the crystal's structure and ground state.", "In our tests on oxides, the gap in r²SCAN with a U missed measured ones by 0.5 eV on average, and was about as often too wide as too narrow.", "With spin–orbit coupling a gap in r²SCAN+U is usually too narrow, so it needn't be nearer the real one than the gap without.", "r²SCAN+U can choose the wrong magnetic order, or give one to a crystal that really has none."], "caution": "The crystal's structure or ground state is in some doubt; see the notes after the results.", "values": {"sites": {"Ni": {"Vzz_1e21_V_per_m2": -0.195, "asymmetry": 0.0, "isotope": "61Ni", "quadrupole_coupling_size_MHz": 0.765, "highest_NQR_line_MHz": 0.382}, "Co": {"Vzz_1e21_V_per_m2": -2.84, "asymmetry": 0.0, "Vzz_axis": "along c", "isotope": "59Co", "quadrupole_coupling_size_MHz": 28.9, "highest_NQR_line_MHz": 6.19}, "Pu": {"Vzz_1e21_V_per_m2": null}, "O": {"Vzz_1e21_V_per_m2": -8.03, "asymmetry": 0.28, "isotope": "17O", "quadrupole_coupling_size_MHz": 4.97, "highest_NQR_line_MHz": 1.47}}}, "structure": {"cell": {"a": 4.994, "c": 8.926}, "sites": [["Ni", "2b", 0, 0, 0], ["Co", "2c", "1/3", "2/3", 0.25], ["Pu", "2d", "2/3", "1/3", 0.25], ["O", "12i", 0.0155, 0.3503, 0.131]], "relaxed_in": "r²SCAN+U (U = 2.4 eV on Ni, 2.3 eV on Co and 1 eV on Pu)", "starting_structure": "a calculated one from the Alexandria database"}, "ground_state": {"method": "r²SCAN+U", "program": "our DFT code", "energy_above_hull_meV_per_atom": 168, "magnetic_order": "ferromagnetic"}, "notes_on_the_results": {"notes": ["In 10²¹ V/m², Vzz comes out as +17.3 (asymmetry 0.00) at Pu. That isn't given as a value, since the f shell may be partly filled, and this calculation can't be relied on for which of its orbitals are filled.", "By Löwdin's projections, Co's d orbitals hold 7.28 electrons, and dxy + dx²−y² − (dxz + dyz)/2 − dz² is −0.07, with z along the axis of Vzz. These counts move charge from anions to cations, so they compare only between sites with like neighbours, and to about 0.03 electron. A positive imbalance makes Vzz more positive, but uneven p orbitals, which aren't counted, often outweigh it.", "The remaining notes are on the crystal's structure and ground state.", "The ground state's moments on plutonium are the spins alone, without the orbital moments that spin–orbit coupling brings. The real moments on plutonium, and their order, may be quite different, or they may vanish.", "The gap depends on the magnetic order: on the k-points of the final runs in r²SCAN+U, an order with opposed spins at +6.0 meV per Ni or Pu atom has a gap about 0.4 eV wider than the given order's.", "The electrons with a U may settle in several states, and this is the lowest that a search found in this cell."]}, "run_times": {"this_property": ["Our DFT code, r²SCAN+U single point with electric field gradients (18 atoms, 320 k-points, spin-polarised): 37 s on 16 vCPUs (Intel Xeon).", "Our DFT code, r²SCAN+U single point (18 atoms, 320 k-points, spin-polarised): 38 s on 16 vCPUs (Intel Xeon).", "Together these used 20 vCPU-minutes."]}}